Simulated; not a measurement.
{"formula": "FeCoSn4", "space_group": "I422", "property": "Bader charges", "method": {"name": "r²SCAN, with Bader's analysis of the density", "program": "our DFT code", "known_error": "In our tests on over 100 crystals, our DFT code's and VASP's mean charges of an element differed by 0.01 e in the median, and by about 0.3 e at most, in perchlorates, where our DFT code's match a calculation with all the electrons."}, "notes": ["A Bader charge is not an oxidation state: in a salt it's usually smaller, and in an alloy it also counts how the atoms share the space.", "Our own script averages the atoms' charges, and gives any maximum of the density on a bond between two like atoms of a non-metal or metalloid to those atoms.", "Electrons between the atoms, as in an electride, count as an atom's unless the density has a maximum there.", "The values leave out spin–orbit coupling.", "The remaining notes are on the crystal's structure and ground state.", "r²SCAN puts the magnetic metals Cr, Fe and Co too low in energy beside many of their compounds, so one that has been made can seem unstable, most of all where that element is among its competing phases. r²SCAN puts grey tin, the reference for Sn, about 0.1 eV per atom too far below white tin, the metal (against the real difference in Mehl et al., arXiv:2010.07168). So a metal's formation energy can be about 0.1 eV too high for each Sn atom, as our fit to measured intermetallics also finds, with a wide scatter. That changes its energy above the hull only where elemental Sn is a competing phase.", "r²SCAN can give a metal moments that are too large, or that the real one lacks, and can choose the wrong order."], "caution": "The crystal's structure or ground state is in some doubt; see the notes after the results.", "structure": {"cell": {"a": 6.556, "c": 5.312}, "sites": [["Fe", "2a", 0, 0, 0], ["Co", "2b", 0, 0, 0.5], ["Sn", "8j", 0.3375, 0.8375, 0.25]], "relaxed_in": "r²SCAN", "starting_structure": "a calculated one from the Materials Project"}, "values": {"mean_charges_e": {"Fe": -0.01, "Co": -0.3, "Sn": 0.08}, "mean_basin_volumes_Å3": {"Fe": 13.6, "Co": 14.2, "Sn": 21.6}}, "ground_state": {"method": "r²SCAN", "program": "our DFT code", "energy_above_hull_meV_per_atom": 213, "magnetic_order": "antiferromagnetic"}, "notes_on_the_results": {"notes": ["The remaining notes are on the crystal's structure and ground state.", "In its magnetic order, a distortion shifts atoms by up to 0.02 Å, which is averaged out in the structure that is given."]}, "run_times": {"this_property": ["Our DFT code, r²SCAN single point with Bader charges (24 atoms, 192 k-points, spin-polarised): 2.1 min on 16 vCPUs (AMD EPYC)."]}}